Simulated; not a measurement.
{"formula": "BaNiCr2O8", "space_group": "R-3", "property": "Bader charges", "method": {"name": "r²SCAN+U (U = 2.4 eV on Ni and 1 eV on Cr), with Bader's analysis of the density", "program": "our DFT code", "known_error": "In our tests on over 100 crystals, our DFT code's and VASP's mean charges of an element differed by 0.01 e in the median, and by about 0.3 e at most, in perchlorates, where our DFT code's match a calculation with all the electrons."}, "notes": ["A Bader charge is not an oxidation state: in a salt it's usually smaller, and in an alloy it also counts how the atoms share the space.", "Our own script averages the atoms' charges, and gives any maximum of the density on a bond between two like atoms of a non-metal or metalloid to those atoms.", "The remaining notes are on the crystal's structure and ground state.", "In our tests on oxides of divalent Mn or Ni, the gap in r²SCAN with a U was mostly too narrow, by up to 1.8 eV.", "r²SCAN+U can choose the wrong magnetic order, or give one to a crystal that really has none."], "caution": "The crystal's structure or ground state is in some doubt; see the notes after the results.", "values": {"mean_charges_e": {"Ba": 1.69, "Ni": 1.46, "Cr": 2.17, "O": -0.94}, "mean_basin_volumes_Å3": {"Ba": 23.7, "Ni": 8.6, "Cr": 7.0, "O": 14.0}}, "structure": {"cell": {"a": 5.009, "c": 21.837}, "sites": [["Ba", "3a", 0, 0, 0], ["Ni", "3b", 0, 0, 0.5], ["Cr", "6c", 0, 0, 0.2427], ["O", "6c", 0, 0, 0.318], ["O", "18f", 0.0106, 0.3618, 0.8879]], "relaxed_in": "r²SCAN+U (U = 2.4 eV on Ni and 1 eV on Cr)", "starting_structure": "a calculated one from the Alexandria database"}, "ground_state": {"method": "r²SCAN+U", "program": "our DFT code", "energy_above_hull_meV_per_atom": 31, "magnetic_order": "ferromagnetic", "kind_of_order_is_decided_in_this_method": false}, "notes_on_the_results": {"notes": ["The remaining notes are on the crystal's structure and ground state.", "The magnetic order is undecided, since the lowest states are too close to rank with confidence."]}, "run_times": {"this_property": ["Our DFT code, r²SCAN+U single point with Bader charges (12 atoms, 256 k-points, spin-polarised): 18 s on 16 vCPUs (AMD EPYC)."]}}